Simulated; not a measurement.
{"fragment": "AlH2Cl", "formula": "AlH2Cl", "face": "CoAl(110)", "about": "Part of a network of reactions for the thermal atomic layer deposition of CoAl on itself. The slab was cut from the crystal at rev-vdW-DF2's lattice (a = 2.839 Å), and is 6.2 Å thick, with its lowest 50% of atoms held and Al and Co outermost. It's the face that NiAl and RhAl have lowest in rev-vdW-DF2, and its surface energy is 5% above that of CoAl's own lowest, (210), at the middle of the film's range of chemical potentials. In rev-vdW-DF2's tests of this slab with Cl, CO and an adatom, a finer k-mesh than the energies' moved an energy of adsorption by up to 0.02 eV (0.8%), a wider cell (where the site was the same) by 0.006 eV (0.3%), and more held layers by 0.04 eV (1.9%), where the percentages are of those energies' mean size. The clean slab has no moment in rev-vdW-DF2, but r²SCAN+rVV10 has a magnetic state that is 41 meV an atom lower, which isn't used.", "method": "Plane-wave PAW DFT. rev-vdW-DF2 made the structures and vibrations, from starts that learned potentials proposed, and r²SCAN+rVV10, optB88-vdW and RPBE are single points on those structures. optB88-vdW is close kin to rev-vdW-DF2, so their agreement shows little, and RPBE has no dispersion, so it binds large fragments too weakly. A star marks what is adsorbed. Each fragment is alone in its cell on a clean face, where a film that grows is crowded and rough. Energies are electronic, with no zero-point energy unless they say so. The slab is Al32Co32, with its lowest 32 atoms held, in a cell of 0.91 nm² by 22.5 Å, with a dipole correction. Its k-mesh is 2×2 shifted for structures and 3×3 shifted for energies, which are extrapolated from a Gaussian smearing of 0.2 eV. Each energy had a search for lower electronic states. rev-vdW-DF2's also tested for a magnet, and the other methods have spin only where it found one. Free molecules and solids were relaxed in rev-vdW-DF2 too, in cells and meshes of their own, and each method has one cutoff for them and the slab. Atoms count as bonded within 1.22 times the sum of their covalent radii plus 0.1 Å, and hollows of different stacking aren't told apart. Wavenumbers are with the slab held still, so by the reduced mass the stretch of a bond to one of its atoms is too low, by up to about half where that atom is much the lighter.", "search": "The learned potential PET-MAD relaxed 40 starts, which were made by docking it at random sites. It then tried 16 changes to the lowest. Another learned potential relaxed 96 more starts. DFT relaxed 2 of the proposed structures.", "known_errors": ["Against 9 binding energies of H, O and small molecules on Ru, Rh and Ir, derived from measurements, the mean absolute error was 0.33 eV (29% of the mean size) in rev-vdW-DF2, 0.49 (43%) in r²SCAN+rVV10, 0.33 (29%) in optB88-vdW and 0.29 (25%) in RPBE. In rev-vdW-DF2, all of them were too strong. RPBE's error is mostly that of NH₃ and two alkanes, which it binds too weakly or not at all. In rev-vdW-DF2, 7 differences between them of over 0.2 eV (0.61 on average) were 25% off, and 100% had the right sign. So rev-vdW-DF2 missed our pass mark (0.2 eV and 25%, with differences under 50% off and 85% right in sign). Trends between faces are barely tested. No measured case had a halogen, a precursor or a large ligand, or was on Mo or a compound.", "In all 26 whole reactions that were checked against tabulated enthalpies (of metal halides, carbonyls and RuO₄), all four methods put the way from the gaseous precursor to the film too far uphill, by a mean 1.6 to 1.9 eV a molecule (47% to 57% of the mean size). Their spread doesn't show this error, and how it's shared among the steps is unknown.", "A random 75 early fragments were searched again, about three times as hard and from another seed. In rev-vdW-DF2 that found a state over 0.1 eV lower (3% of a mean formation energy) in 6 of them, by at most 0.8 eV. The larger ones among them had had about 50 to 65 starts on PET-MAD, where later ones have 112."], "first_starts_that_became_something_else_on_PET-MAD": {"AlHCl* + H*": 8, "AlCl* + 2 H*": 4, "Al* + Cl* + 2 H*": 4, "AlH2* + Cl*": 3, "others": 3}, "adsorption_energy_eV": {"reaction": "AlH2Cl(g) → AlH2Cl*", "rev-vdW-DF2": -3.53, "r²SCAN+rVV10": -4.07, "optB88-vdW": -3.34, "RPBE": -2.95, "range": "1.12 eV, 32% of their mean size (0.73 eV without RPBE)", "signs": "agree"}, "formation_energy_eV": {"reaction": "Al(solid) + HCl(g) + 0.5 H2(g) → AlH2Cl*", "rev-vdW-DF2": -3.72, "r²SCAN+rVV10": -4.17, "optB88-vdW": -3.73, "RPBE": -3.16, "range": "1.01 eV, 27% of their mean size (0.45 eV without RPBE)", "signs": "agree"}, "desorption": {"about": "Whole, by detailed balance with an ideal gas, assuming that every collision sticks with no barrier, on 15 sites a nm². It may react sooner. The adsorbate's atoms vibrate harmonically on a rigid slab, with imaginary modes and those under 50 cm⁻¹ raised to that, which understates the entropy of what is loosely bound.", "°C": [200, 300, 400], "rev-vdW-DF2_zero_point_change_on_adsorbing_eV": 0.0, "free_energy_of_adsorption_at_10_Pa_eV": {"rev-vdW-DF2": [-2.34, -2.11, -1.87], "r²SCAN+rVV10": [-2.88, -2.64, -2.41], "optB88-vdW": [-2.15, -1.92, -1.68], "RPBE": [-1.77, -1.53, -1.29]}, "log10_rate_constant_per_s": {"rev-vdW-DF2": [-21.0, -14.6, -10.1], "r²SCAN+rVV10": [-26.7, -19.3, -14.1], "optB88-vdW": [-18.9, -12.9, -8.7], "RPBE": [-14.8, -9.5, -5.8], "range": [11.9, 9.8, 8.3], "range_without_RPBE": [7.8, 6.4, 5.4]}}, "in_rev-vdW-DF2": {"bonded": "Al to 2 Al and 2 Co; H to 1 Co (×2)", "bonds_to_the_slab_Å": {"Al1–Co(s)": [2.32, 2.32], "Al1–Al(s)": [2.79, 2.8], "H3–Co(s)": [1.53], "H4–Co(s)": [1.53]}, "own_bonds_Å": {"Al1–Cl2": 2.1, "Al1–H3": 2.01, "Al1–H4": 2.01}, "bader_charge_e": 0.34, "bader_charges_e": {"Al1": 1.83, "Cl2": -0.8, "H3": -0.34, "H4": -0.35}, "work_function_eV": {"clean": 5.0, "with_it": 5.22}, "d_band_centre_of_the_bonded_atoms_when_clean_eV": -0.72, "largest_move_of_a_slab_atom_Å": 0.14, "wavenumbers_cm-1": "41 62 150 202 216 222 241 482 490 576 1774 1779", "poses_and_their_eV_above_it_on_the_structures_mesh": [["Al to 2 Al and 2 Co; H to 1 Co (×2)", 0.0], ["Al to 2 Al and 2 Co; H to 1 Co; H to 1 Al", 0.79]], "structure_Å": "Al1 0.00 0.00 1.75; Cl2 0.02 -0.01 3.85; H3 1.13 1.62 1.37; H4 -1.14 -1.61 1.37; Al(s) -1.71 1.21 -0.10; Al(s) 1.70 -1.21 -0.10; Co(s) -0.84 -1.17 -0.06; Co(s) 0.83 1.18 -0.06"}, "run_times": ["a search for a fragment's poses with the learned potential PET-MAD (68 atoms): 158 s on 16 vCPUs (AMD EPYC).", "relaxations with a learned potential, and not DFT (68 atoms): 13 s on one shared H100.", "rev-vdW-DF2 relaxation of a slab, 3 runs (64 to 68 atoms): 17 to 68 s each on 16 vCPUs (AMD EPYC).", "rev-vdW-DF2 single point on a slab, with a search for lower electronic states, 3 runs (64 to 68 atoms): 11 to 539 s each on 16 vCPUs (AMD EPYC).", "r²SCAN+rVV10 single point on a slab, with a search for lower electronic states, 2 runs (64 to 68 atoms): 62 to 95 s each on 16 vCPUs (AMD EPYC).", "optB88-vdW single point on a slab, with a search for lower electronic states, 2 runs (64 to 68 atoms): 23 to 39 s each on 16 vCPUs (AMD EPYC).", "RPBE single point on a slab, with a search for lower electronic states, 2 runs (64 to 68 atoms): 15 to 37 s each on 16 vCPUs (AMD EPYC, Intel Xeon).", "rev-vdW-DF2 force constants of an adsorbate by finite differences in the DFT code (68 atoms): 238 s on 16 vCPUs (AMD EPYC)."]}